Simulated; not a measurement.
{"formula": "La2O(CN2)2", "space_group": "C2/c", "property": "point defect", "of": {"defect": "N vacancy", "site": ["N", "8f", 0.2084, 0.1582, 0.7523]}, "method": {"name": "r²SCAN supercell at one k-point, searched from several starting structures in PBEsol, corrected for its size, and set against HSE06's band edges", "program": "VASP 6.6.1, with our DFT code for the band edges and the permittivity, and pydefect 0.10.1 for the correction", "known_error": "Seven anion vacancies' levels were 0.6 eV from measured ones on average; formation energies were 0.5 eV off for Schottky and Frenkel pairs, nearly all in halides, and a like calculation of neutral oxygen vacancies was 0.8 eV off."}, "notes": ["Charges from +3 to −3 were calculated, in a supercell of 90 atoms whose images lie 10.7 Å apart. There, at one mean-value k-point, away from Γ, VASP relaxed twelve defect structures with PBEsol, and then, with r²SCAN, the best at each charge that the defect held. A relaxation stops, often at its first step in the second functional, once it is predicted to gain under 4 meV more in the first or 8 meV in the second, and that gain is counted. One that runs out of steps may have up to 50 meV left. The size correction (after Kumagai and Oba) uses a static permittivity of 12.1 to 16.5 by axis. Of two sites it is on the one that is lowest at a charge of +3, by 0.02 eV in PBEsol. Its other charges were started only there, and on another site its levels may differ.", "The remaining notes are on the crystal's structure and ground state.", "The gap in r²SCAN is typically 20 to 30% too narrow, by our tests."], "caution": "Some of these results are doubtful; see the notes after them.", "structure": {"cell": {"a": 13.54, "b": 6.262, "c": 6.108, "beta": 104.76}, "sites": [["La", "8f", 0.1006, 0.2146, 0.0754], ["C", "8f", 0.1526, 0.2736, 0.6116], ["O", "4e", 0, 0.9741, 0.25], ["N", "8f", 0.0922, 0.3823, 0.4705], ["N", "8f", 0.2084, 0.1582, 0.7523]], "relaxed_in": "r²SCAN", "starting_structure": "a measured one from the Crystallography Open Database"}, "values": {"stable_charges": null, "transition_levels": null, "formation_energy_with_fermi_level_at_valence_band_top_eV": null, "formation_energy_with_fermi_level_in_mid_gap_eV": null}, "ground_state": {"method": "r²SCAN", "program": "our DFT code", "energy_above_hull_meV_per_atom": 0, "magnetic_order": "none"}, "notes_on_the_results": {"notes": ["The band edges are HSE06's, by our DFT code, 4.5 eV apart. Aligned by the mean electrostatic potential, HSE06's valence-band top lies 0.49 eV below r²SCAN's, and its conduction-band bottom 0.33 eV above r²SCAN's, whose gap is 3.72 eV with the supercell's settings. Unless it is said below, a deep level stays put while those edges move, so its depth changes by that edge's shift.", "The defect's levels aren't settled, since at a charge of +2, 0, −2 and −3 a run didn't finish or didn't settle.", "The study goes on without counting those runs of the defect, so none of the numbers below is settled. That leaves no calculated state at a charge of +2, −2 and −3, though one there may be stable. It may lie far lower, so any formation energy below may be far too high, and any charge beyond those that were calculated is a guess. As the Fermi level rises through the gap, the defect's charge goes from +1 to 0, then −1. (+1/0) lies 3.19 eV above the valence-band top and 1.34 eV below the conduction-band bottom: its electron traps itself on and around one C (one with 1 N neighbour). That comes from the closed shell's own orbital, counted from the band edge, which avoids the self-interaction that spreads such a carrier. This level moves with that edge, so HSE06's shift is no part of its depth. In our tests an electron that spreads this far over its neighbours came out up to 1 eV deeper than in HSE06, where that charge often wasn't stable. (0/−1) isn't settled: it comes out 3.91 eV above the valence-band top and 0.63 eV below the conduction-band bottom, but would move towards the trapped electron's level by as much as that one is too deep. The crossing (+1/−1) doesn't depend on that, and lies 3.55 eV above the valence-band top.", "At a charge of +1, its nearest C (at first 1.23 Å away) moves about 0.35 Å inwards. At a charge of −1, its nearest C (at first 1.23 Å away) moves about 0.15 Å inwards. At a charge of 0 the defect has the trapped electron. 30% of its orbital is on one C, with 24% on one N and 27% in all on three La nearby. The C's bond to N, of 1.18 Å, lengthens by 0.06 Å.", "Formation energy, not settled: 0.65 eV with the Fermi level in mid-gap (−1.62 eV at the valence-band top and 0.94 eV at the conduction-band bottom), with a chemical potential, counted from the element at 0 K, of −1.01 eV for N, in equilibrium with elemental C, solid La₂O₂(CN₂) (structure by analogy) and solid LaN from our own calculations. By these energies the crystal can't form from N₂ and O₂ at 1000 K and 1 bar (−1.03 eV for N and −1.10 eV for O), so the growth that needs the least of those gases is taken, whether or not it is the best. Where the energy is below zero, the defect would form until it had moved the Fermi level.", "At a charge of 0 the defect can capture a hole from the valence-band top, which frees 3.19 eV. Its luminescence isn't settled, since its levels aren't, so these numbers are only for information. The atoms then move, by 3.4 amu^½ Å in mass-weighted distance, and give 0.95 eV to phonons, so the emission peaks at 2.24 eV. Of that relaxation, 0.30 eV is the correction for the cell's size, mostly for the ions' polarisation beyond it. The motion and its forces are only those within the cell. By the forces that set off that motion, the phonons' mean energy is 128 meV, and so the Huang–Rhys factor is 7.4. That makes the band 0.82 eV wide at half its height in the cold, and 0.83 eV at 300 K. The two states' parabolas cross 1.3 eV up, which is the classical barrier to capture without light. Any error in HSE06's gap passes into these energies.", "At a charge of +2, 0, −2 and −3 at least one starting structure didn't settle, or rearranged the whole cell, and is left out. Much of the conduction-band bottom lies on La, whose 4f levels r²SCAN misplaces, so the defect's levels are less sure than usual."]}, "run_times": {"this_property": ["Our DFT code, r²SCAN single point (18 atoms, 48 k-points): 10 s on 4 vCPUs (AMD EPYC).", "Our DFT code, HSE06 single point with band energies (18 atoms, 24 k-points, bands at 4 k-points): 86 s on 16 vCPUs (AMD EPYC).", "Our DFT code, r²SCAN single point with band energies (18 atoms, 75 k-points, bands at 4 k-points): 11 s on 4 vCPUs (AMD EPYC).", "Our DFT code, r²SCAN DFPT Γ-point phonons, permittivity and Born charges with their ground state (18 atoms, 48 k-points, further k-points of its own for the field's response): 26 s on 16 vCPUs (AMD EPYC).", "pydefect, finite-size charge corrections, 10 runs: 2 to 5 s each on 4 vCPUs, summing to 31 s.", "Its runs, timed or not, include those on the perfect crystal, and any on an element, but not those behind its hull of competing phases."]}}